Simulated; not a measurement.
{"formula": "Ca3Ga2Ge4", "space_group": "C2/m", "property": "orbital make-up of the electronic states", "method": {"name": "r²SCAN, with Löwdin's projections of the states", "program": "our DFT code", "known_error": "In our tests on 61 crystals, our DFT code and VASP agreed within 0.05 eV on a centre and 1 point on a share nine times in ten, but another choice of orbitals often changes a share by 10 to 60% of itself, and typically moves a centre by 0.1 eV, or by 0.3 for an early metal's d and 0.7 for a metal's p."}, "notes": ["Our DFT code projects the states on free atoms' orbitals, made orthogonal by Löwdin's method, and our own script averages over energy, so counts and shares are approximate.", "A shell's centre is the mean energy of the middle 80% of its filled states, over all its element's atoms, and its marks are the means around their 10% and 90% points. Its count includes its share of the bonds, so a formally empty shell has one too.", "Energies are from the Fermi level, and states are counted down to −17 eV. A shell may have gaps between its marks, so its centre is a mean and needn't be a level. Weight in a distant band can pull a mark far out, and the centre too.", "Densities of states are of both spins, and are converged to about 5%, except beside narrow peaks and in dips. Those at the Fermi level are averaged over about 0.1 eV, so beside a steep edge they take in its tail.", "The rest of the states lies in shells that aren't named, such as most elements' outer s, or in no orbital, as between the atoms. Most metals' empty p shells aren't projected on, so their neighbours' counts and shares take in part of that weight.", "The empty d shell of Ca is projected on for the shares, and not for the counts.", "The d shell of Ca is wide enough to take in part of the neighbours' states, so its weight at the Fermi level can be too high."], "values": {"filled_shells": {"Ga 4s": {"electrons_per_atom": 1.1, "centre_eV": -7.14, "lower_mark_eV": -10.9, "upper_mark_eV": -2.9}, "Ga 4p": {"electrons_per_atom": 2.2, "centre_eV": -4.4, "lower_mark_eV": -9.7, "upper_mark_eV": -1.4}, "Ge 4s": {"electrons_per_atom": 1.5, "centre_eV": -8.67, "lower_mark_eV": -11.1, "upper_mark_eV": -3.8}, "Ge 4p": {"electrons_per_atom": 3.3, "centre_eV": -2.88, "lower_mark_eV": -6.8, "upper_mark_eV": -0.9}}, "states_at_the_fermi_level_per_eV_per_atom": 0.078, "mean_states_per_eV_per_atom_in_ranges_from_the_fermi_level": {"−1.5 to 0 eV": 0.34, "−0.3 to 0 eV": 0.091, "0 to 0.3 eV": 0.13, "0 to 1.5 eV": 0.38}, "shares_at_the_fermi_level_percent": {"Ge 4p": 43, "Ca 3d": 26, "Ga 4p": 9, "Ga 4s": 8, "Ge 4s": 6, "the rest": 7}, "states_at_the_fermi_level_per_eV_per_atom_of_its_element": {"Ca 3d": 0.062, "Ga 4s": 0.029, "Ga 4p": 0.032, "Ge 4s": 0.011, "Ge 4p": 0.076}}, "structure": {"cell": {"a": 12.04, "b": 4.054, "c": 8.733, "beta": 110.47}, "sites": [["Ca", "2a", 0, 0, 0], ["Ca", "4i", 0.3882, 0, 0.3127], ["Ga", "4i", 0.2971, 0, 0.6576], ["Ge", "4i", 0.0968, 0, 0.3874], ["Ge", "4i", 0.2943, 0, 0.9516]], "relaxed_in": "r²SCAN", "starting_structure": "a calculated one from the Alexandria database"}, "ground_state": {"method": "r²SCAN", "program": "our DFT code", "energy_above_hull_meV_per_atom": 50, "magnetic_order": "none"}, "notes_on_the_results": {"notes": ["Within 1.5 eV of the Fermi level the density of states, per eV and atom and averaged over about 0.1 eV, is highest (0.54) at the upper end of that range. Within 1.5 eV of the Fermi level it is lowest (0.062) at −0.05 eV."]}, "run_times": {"this_property": ["Our DFT code, r²SCAN single point with density of states, 2 runs (9 atoms, 405 k-points, 2,312-point k-mesh for the density of states): 47 to 48 s each on 16 vCPUs (AMD EPYC).", "Of these, the runs added for the analysis of the shells (methods run: r²SCAN) used 13 vCPU-minutes.", "Of these, the runs added for the analysis of the Fermi level (methods run: r²SCAN) used 13 vCPU-minutes.", "A calculation may also rest on runs that weren't added for it."]}}